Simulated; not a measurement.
{"material": "amorphous Sc₀.₆Zr₀.₄O₁.₇ on SiGe", "family": "amorphous insulators on silicon, germanium and other cubic channels", "design": {"channel": "SiGe", "host": "Sc", "guest": "Zr", "share": 0.4, "nitrogen": 0}, "what": "one periodic stack of amorphous Sc₀.₆Zr₀.₄O₁.₇ and SiGe(001), with two interfaces", "formula": "Sc26Zr17Ge44O89Si44", "method": "A stack is periodic, with two abrupt interfaces on SiGe(001), and has no native oxide, interlayer, hydrogen or fixed charge. The insulator has just enough extra anions to take the electrons of the faces' cut bonds. The channel is an unstrained, ordered cell of eight atoms, and not a random alloy. The insulator was melted and quenched between the faces by the learned potential PET-MAD, with every mass set to 25 u, under restraints that keep the channel whole, its back bonds free of anions, the anions apart and the film unpolarised. Then r²SCAN relaxed it for up to about eight steps at one k-point, with the channel's inner planes held, and lined up the two sides by the potentials at their atoms. The insulator's edges are medians over 6 cells of the glass alone, which PET-MAD quenched and r²SCAN relaxed. They are from PBE0 with 1/ε∞ of exact exchange, in one snapshot of PET-MAD's zero-point and 300 K vibrations. The channel's edges are HSE06's at r²SCAN's lattice, with the valence edge raised as spin–orbit coupling raises r²SCAN's. The code is our DFT code, but for the channel's lattice and spin–orbit shift and the glass's ε∞, which are VASP's.", "check_against_measurements": {"summary": "This method failed its check, against internal photoemission from one group on 12 channels and photoemission from seven groups on silicon. Between channels, a change in the insulator's conduction edge over the channel's valence edge was 0.68 eV off (root mean square), where 0.5 was allowed and predicting no change gives 0.70. A change of insulator was 0.69 eV off for electrons, against 0.64, and 0.87 for holes, against 0.92. Without silica, both were about twice as far off as predicting no change. Against internal photoemission, the conduction edges of insulators other than silica lay 0.5 eV too low on silicon, on average, and 0.5 eV too high on germanium. Barriers for holes were 0.7 eV too high on average, and Al₂O₃'s and HfO₂'s on silicon 0.9 to 2.3 eV too high. Nine of the alloy channels weren't compared, SiGe among them. The channel's gap, which the barrier for electrons subtracts, is unchecked, as are the density, the permittivity and the bonds.", "properties": {}}, "caveats": ["The potential feels no long-range field, and it sets where the ions near the interface end up, and so the interface's dipole. Melting eight pairs again in r²SCAN moved their mean barriers by up to 0.7 eV, and the standard errors leave that out.", "A stack has a gap if r²SCAN gives it over 0.3 eV at its one k-point. The others are averaged in, and the mean is unsound if they are the majority.", "By our own rule, a cell is partly crystallised if its cations' strongest Bragg peak is over half a perfect crystal's. Glassy ones have 0.15 to 0.4 of it, and some lie between.", "The hybrid's gaps of these glasses can miss those of real films by about 2 eV either way. Silica's is 9.9 eV against a measured 8.9 (Afanas'ev and Stesmans, 2000)."], "this_stack": {"electron_barrier_ev": 2.763, "hole_barrier_ev": 1.993, "r2scan_gap_at_one_k_point_ev": 0.336}, "mean_of_all_stacks": {"electron_barrier_ev": 1.908, "hole_barrier_ev": 2.847, "percent_with_a_gap": 100.0}, "partly_crystallised": false, "strongest_bragg_peak_of_the_cations": 0.189, "mean_atom_of_the_channel_faces": {"bonds_to_insulator_anions": 1.812, "bonds_to_insulator_cations": 0.0, "bonds_along_the_face": 0.125, "share_with_under_four_bonds": 0.062}, "largest_force_left_ev_angstrom": 0.19, "quench_ps": 14.1, "structure_from_learned_potential": {"lattice_angstrom": [[11.106, 0.0, 0.0], [0.0, 11.106, 0.0], [0.0, 0.0, 30.944]], "sites_fractional": [["Si", 0.9598, 0.958, 0.4526], ["Ge", 0.2686, 0.2829, 0.4444], ["Si", 0.029, 0.52, 0.4427], ["Ge", 0.2386, 0.7345, 0.4389], ["Si", 0.5335, 0.0259, 0.4547], ["Ge", 0.7331, 0.2554, 0.4544], ["Si", 0.4911, 0.4731, 0.454], ["Ge", 0.7905, 0.8085, 0.4511], ["Si", 0.1294, 0.3849, 0.3966], ["Ge", 0.3859, 0.1242, 0.4076], ["Si", 0.1111, 0.8794, 0.4034], ["Ge", 0.3969, 0.6204, 0.4043], ["Si", 0.6164, 0.3741, 0.403], ["Ge", 0.8838, 0.1309, 0.4109], ["Si", 0.6282, 0.8853, 0.4061], ["Ge", 0.8745, 0.6344, 0.4077], ["Si", 0.0043, 0.2485, 0.36], ["Ge", 0.2474, 0.0046, 0.3617], ["Si", 0.9994, 0.749, 0.3586], ["Ge", 0.2583, 0.5101, 0.3567], ["Si", 0.5016, 0.2468, 0.3586], ["Ge", 0.7527, 0.0101, 0.3609], ["Si", 0.5111, 0.755, 0.3605], ["Ge", 0.7466, 0.5041, 0.3615], ["Si", 0.1223, 0.125, 0.314], ["Ge", 0.3778, 0.375, 0.314], ["Si", 0.1223, 0.625, 0.314], ["Ge", 0.3778, 0.875, 0.314], ["Si", 0.6223, 0.125, 0.314], ["Ge", 0.8778, 0.375, 0.314], ["Si", 0.6223, 0.625, 0.314], ["Ge", 0.8778, 0.875, 0.314], ["Si", 0.0027, 0.0, 0.2692], ["Ge", 0.2472, 0.25, 0.2692], ["Si", 0.0027, 0.5, 0.2692], ["Ge", 0.2472, 0.75, 0.2692], ["Si", 0.5027, 0.0, 0.2692], ["Ge", 0.7472, 0.25, 0.2692], ["Si", 0.5027, 0.5, 0.2692], ["Ge", 0.7472, 0.75, 0.2692], ["Si", 0.1223, 0.375, 0.2243], ["Ge", 0.3778, 0.125, 0.2243], ["Si", 0.1223, 0.875, 0.2243], ["Ge", 0.3778, 0.625, 0.2243], ["Si", 0.6223, 0.375, 0.2243], ["Ge", 0.8778, 0.125, 0.2243], ["Si", 0.6223, 0.875, 0.2243], ["Ge", 0.8778, 0.625, 0.2243], ["Si", 0.0027, 0.25, 0.1795], ["Ge", 0.2472, 0.0, 0.1795], ["Si", 0.0027, 0.75, 0.1795], ["Ge", 0.2472, 0.5, 0.1795], ["Si", 0.5027, 0.25, 0.1795], ["Ge", 0.7472, 0.0, 0.1795], ["Si", 0.5027, 0.75, 0.1795], ["Ge", 0.7472, 0.5, 0.1795], ["Si", 0.1223, 0.125, 0.1346], ["Ge", 0.3778, 0.375, 0.1346], ["Si", 0.1223, 0.625, 0.1346], ["Ge", 0.3778, 0.875, 0.1346], ["Si", 0.6223, 0.125, 0.1346], ["Ge", 0.8778, 0.375, 0.1346], ["Si", 0.6223, 0.625, 0.1346], ["Ge", 0.8778, 0.875, 0.1346], ["Si", 0.0035, 0.9989, 0.0911], ["Ge", 0.2511, 0.2475, 0.0895], ["Si", 0.0006, 0.5039, 0.0886], ["Ge", 0.2473, 0.7499, 0.0872], ["Si", 0.5037, 0.9974, 0.0875], ["Ge", 0.7436, 0.2527, 0.0874], ["Si", 0.5053, 0.5004, 0.0902], ["Ge", 0.7483, 0.7469, 0.0874], ["Si", 0.1201, 0.372, 0.0472], ["Ge", 0.3884, 0.1303, 0.0422], ["Si", 0.1208, 0.8799, 0.0437], ["Ge", 0.3869, 0.625, 0.0444], ["Si", 0.6188, 0.3829, 0.0414], ["Ge", 0.8819, 0.124, 0.0472], ["Si", 0.6117, 0.8622, 0.0414], ["Ge", 0.8918, 0.6369, 0.0399], ["Si", 0.0253, 0.2257, 0.0027], ["Ge", 0.2403, 0.0149, 0.9989], ["Si", 0.9871, 0.7919, 0.9912], ["Ge", 0.2609, 0.4872, 0.0038], ["Si", 0.4756, 0.2825, 0.9946], ["Ge", 0.7608, 0.9819, 0.0056], ["Si", 0.5164, 0.7157, 0.9906], ["Ge", 0.7482, 0.5198, 0.997], ["O", 0.4588, 0.6863, 0.6817], ["O", 0.0804, 0.0054, 0.6385], ["O", 0.3046, 0.353, 0.6254], ["O", 0.9891, 0.9754, 0.5026], ["Zr", 0.2172, 0.747, 0.5462], ["O", 0.0456, 0.5905, 0.6328], ["Sc", 0.3623, 0.3534, 0.5626], ["O", 0.3121, 0.6523, 0.5883], ["O", 0.7673, 0.1982, 0.6631], ["O", 0.5464, 0.2499, 0.9517], ["Sc", 0.6734, 0.087, 0.7985], ["O", 0.8731, 0.7762, 0.7786], ["Zr", 0.9503, 0.6068, 0.5783], ["O", 0.5488, 0.9621, 0.6731], ["O", 0.6673, 0.4456, 0.8824], ["O", 0.8418, 0.2035, 0.8913], ["O", 0.5889, 0.719, 0.6057], ["O", 0.2301, 0.5467, 0.9519], ["Zr", 0.7508, 0.0616, 0.8969], ["Sc", 0.605, 0.7907, 0.6679], ["O", 0.5645, 0.1616, 0.6107], ["O", 0.8127, 0.4869, 0.9482], ["O", 0.3764, 0.3888, 0.4706], ["O", 0.1181, 0.0309, 0.7501], ["O", 0.2157, 0.7949, 0.8712], ["O", 0.2843, 0.0518, 0.6786], ["O", 0.4473, 0.7325, 0.945], ["O", 0.9552, 0.2924, 0.9662], ["Sc", 0.3068, 0.6663, 0.9037], ["O", 0.2262, 0.778, 0.6715], ["Sc", 0.4564, 0.0559, 0.7176], ["O", 0.7008, 0.669, 0.6991], ["Sc", 0.9259, 0.8968, 0.6525], ["O", 0.7119, 0.2765, 0.7918], ["O", 0.6518, 0.9083, 0.8103], ["Sc", 0.0057, 0.8763, 0.753], ["O", 0.3941, 0.195, 0.5434], ["O", 0.0404, 0.2703, 0.6488], ["O", 0.3821, 0.9366, 0.5925], ["O", 0.3829, 0.9147, 0.753], ["O", 0.4755, 0.145, 0.7846], ["Sc", 0.8413, 0.6427, 0.738], ["O", 0.7467, 0.8013, 0.5059], ["O", 0.5791, 0.5155, 0.4909], ["O", 0.6473, 0.9629, 0.5732], ["O", 0.4462, 0.4707, 0.9126], ["O", 0.9996, 0.1862, 0.5584], ["Zr", 0.3473, 0.3658, 0.6888], ["O", 0.7506, 0.8679, 0.6419], ["Sc", 0.8883, 0.2532, 0.6099], ["Sc", 0.1274, 0.4181, 0.6243], ["Sc", 0.6798, 0.4493, 0.5455], ["O", 0.9685, 0.4179, 0.5804], ["O", 0.0859, 0.3873, 0.8953], ["Sc", 0.5545, 0.2989, 0.7557], ["O", 0.4749, 0.2342, 0.6974], ["O", 0.0711, 0.6547, 0.5366], ["Zr", 0.1075, 0.1292, 0.6915], ["O", 0.0744, 0.3149, 0.8058], ["Sc", 0.7826, 0.8069, 0.8325], ["O", 0.1697, 0.7808, 0.7583], ["Sc", 0.0972, 0.6438, 0.6919], ["Sc", 0.0031, 0.007, 0.5665], ["Zr", 0.7324, 0.7979, 0.5703], ["Sc", 0.2342, 0.909, 0.8059], ["Zr", 0.0387, 0.8119, 0.8772], ["O", 0.5146, 0.4018, 0.8191], ["O", 0.1909, 0.4073, 0.5572], ["Sc", 0.1006, 0.3917, 0.7428], ["O", 0.1371, 0.6137, 0.4528], ["Zr", 0.2474, 0.9239, 0.6348], ["O", 0.7339, 0.3603, 0.6013], ["Sc", 0.9017, 0.367, 0.9111], ["Zr", 0.0767, 0.4804, 0.8395], ["Zr", 0.7264, 0.4361, 0.8207], ["Zr", 0.378, 0.5229, 0.8077], ["Sc", 0.5107, 0.792, 0.8222], ["O", 0.5987, 0.124, 0.8638], ["O", 0.5064, 0.4661, 0.573], ["O", 0.2536, 0.5195, 0.864], ["O", 0.197, 0.4855, 0.6882], ["Zr", 0.6864, 0.0462, 0.6339], ["O", 0.204, 0.4977, 0.7853], ["O", 0.8927, 0.4408, 0.8455], ["O", 0.4014, 0.9279, 0.8411], ["O", 0.98, 0.4452, 0.4833], ["O", 0.6563, 0.7084, 0.8589], ["O", 0.0529, 0.9245, 0.8221], ["Sc", 0.8255, 0.1563, 0.7259], ["O", 0.3477, 0.3551, 0.9826], ["O", 0.4821, 0.978, 0.4991], ["O", 0.0449, 0.7743, 0.9442], ["O", 0.3632, 0.2537, 0.8809], ["O", 0.2891, 0.7828, 0.4895], ["O", 0.4276, 0.4431, 0.7443], ["O", 0.6343, 0.1281, 0.464], ["O", 0.1524, 0.8924, 0.5738], ["O", 0.6278, 0.6255, 0.9746], ["O", 0.9935, 0.2295, 0.736], ["O", 0.1283, 0.1308, 0.9872], ["Zr", 0.0576, 0.3298, 0.5264], ["O", 0.9106, 0.7991, 0.5883], ["Sc", 0.3342, 0.7639, 0.7276], ["O", 0.7094, 0.5618, 0.7757], ["Sc", 0.5332, 0.3237, 0.892], ["O", 0.8669, 0.0843, 0.7908], ["O", 0.856, 0.9128, 0.879], ["O", 0.9874, 0.5356, 0.7318], ["O", 0.2191, 0.2624, 0.7177], ["O", 0.4422, 0.6713, 0.7741], ["Sc", 0.5775, 0.5966, 0.9023], ["Sc", 0.624, 0.3195, 0.6515], ["Sc", 0.5733, 0.5518, 0.7199], ["O", 0.7737, 0.6047, 0.5617], ["O", 0.7043, 0.0367, 0.9568], ["O", 0.2257, 0.0916, 0.8231], ["O", 0.0035, 0.658, 0.853], ["O", 0.7515, 0.3208, 0.5049], ["O", 0.6537, 0.0992, 0.7356], ["O", 0.8624, 0.0543, 0.6063], ["Sc", 0.2701, 0.3927, 0.9115], ["O", 0.4362, 0.6539, 0.8579], ["O", 0.1685, 0.2434, 0.4853], ["Zr", 0.4613, 0.5976, 0.6165], ["O", 0.6595, 0.3897, 0.7124], ["Zr", 0.3981, 0.1098, 0.8409], ["O", 0.4996, 0.4656, 0.6607], ["Zr", 0.0436, 0.1362, 0.7968], ["Zr", 0.4825, 0.051, 0.5609], ["O", 0.9631, 0.7697, 0.6979], ["O", 0.9222, 0.0144, 0.7027], ["O", 0.8698, 0.8765, 0.9855]]}, "structure_after_r2scan": {"lattice_angstrom": [[11.106, 0.0, 0.0], [0.0, 11.106, 0.0], [0.0, 0.0, 30.944]], "sites_fractional": [["Si", 0.9585, 0.9551, 0.4533], ["Ge", 0.2635, 0.2794, 0.4448], ["Si", 0.026, 0.5144, 0.4436], ["Ge", 0.2335, 0.7312, 0.4416], ["Si", 0.5273, 0.0217, 0.4538], ["Ge", 0.7265, 0.2505, 0.4558], ["Si", 0.487, 0.4702, 0.4538], ["Ge", 0.7893, 0.8079, 0.4521], ["Si", 0.1266, 0.3809, 0.3962], ["Ge", 0.3805, 0.1226, 0.4069], ["Si", 0.1103, 0.8772, 0.4041], ["Ge", 0.3929, 0.6213, 0.4051], ["Si", 0.6165, 0.3729, 0.403], ["Ge", 0.8808, 0.1289, 0.4116], ["Si", 0.6267, 0.8815, 0.4059], ["Ge", 0.8714, 0.6319, 0.4082], ["Si", 0.001, 0.2465, 0.3601], ["Ge", 0.2454, 0.001, 0.3614], ["Si", 0.998, 0.7467, 0.3596], ["Ge", 0.2569, 0.5076, 0.3577], ["Si", 0.5003, 0.2459, 0.3595], ["Ge", 0.7508, 0.0079, 0.3615], ["Si", 0.5089, 0.7532, 0.3606], ["Ge", 0.7464, 0.5022, 0.3616], ["Si", 0.1223, 0.125, 0.314], ["Ge", 0.3778, 0.375, 0.314], ["Si", 0.1223, 0.625, 0.314], ["Ge", 0.3778, 0.875, 0.314], ["Si", 0.6223, 0.125, 0.314], ["Ge", 0.8778, 0.375, 0.314], ["Si", 0.6223, 0.625, 0.314], ["Ge", 0.8778, 0.875, 0.314], ["Si", 0.0027, 0.0, 0.2692], ["Ge", 0.2472, 0.25, 0.2692], ["Si", 0.0027, 0.5, 0.2692], ["Ge", 0.2472, 0.75, 0.2692], ["Si", 0.5027, 0.0, 0.2692], ["Ge", 0.7472, 0.25, 0.2692], ["Si", 0.5027, 0.5, 0.2692], ["Ge", 0.7472, 0.75, 0.2692], ["Si", 0.1223, 0.375, 0.2243], ["Ge", 0.3778, 0.125, 0.2243], ["Si", 0.1223, 0.875, 0.2243], ["Ge", 0.3778, 0.625, 0.2243], ["Si", 0.6223, 0.375, 0.2243], ["Ge", 0.8778, 0.125, 0.2243], ["Si", 0.6223, 0.875, 0.2243], ["Ge", 0.8778, 0.625, 0.2243], ["Si", 0.0027, 0.25, 0.1795], ["Ge", 0.2472, 0.0, 0.1795], ["Si", 0.0027, 0.75, 0.1795], ["Ge", 0.2472, 0.5, 0.1795], ["Si", 0.5027, 0.25, 0.1795], ["Ge", 0.7472, 0.0, 0.1795], ["Si", 0.5027, 0.75, 0.1795], ["Ge", 0.7472, 0.5, 0.1795], ["Si", 0.1223, 0.125, 0.1346], ["Ge", 0.3778, 0.375, 0.1346], ["Si", 0.1223, 0.625, 0.1346], ["Ge", 0.3778, 0.875, 0.1346], ["Si", 0.6223, 0.125, 0.1346], ["Ge", 0.8778, 0.375, 0.1346], ["Si", 0.6223, 0.625, 0.1346], ["Ge", 0.8778, 0.875, 0.1346], ["Si", 0.9981, 0.0031, 0.0911], ["Ge", 0.2443, 0.2518, 0.0885], ["Si", 0.9999, 0.5017, 0.0885], ["Ge", 0.2494, 0.748, 0.089], ["Si", 0.5042, 0.9954, 0.0887], ["Ge", 0.7428, 0.2532, 0.0881], ["Si", 0.5037, 0.5012, 0.0905], ["Ge", 0.7466, 0.7475, 0.0885], ["Si", 0.1106, 0.3715, 0.0427], ["Ge", 0.3972, 0.1353, 0.0434], ["Si", 0.1122, 0.8689, 0.0468], ["Ge", 0.3848, 0.6242, 0.0441], ["Si", 0.6162, 0.3816, 0.0422], ["Ge", 0.8746, 0.1249, 0.045], ["Si", 0.6106, 0.8598, 0.0421], ["Ge", 0.8837, 0.6318, 0.0418], ["Si", 0.0152, 0.2201, 0.9983], ["Ge", 0.2242, 0.03, 0.0183], ["Si", 0.9762, 0.7839, 0.9954], ["Ge", 0.2564, 0.4893, 0.0042], ["Si", 0.4726, 0.2902, 0.9945], ["Ge", 0.754, 0.9795, 0.0056], ["Si", 0.5187, 0.7123, 0.9915], ["Ge", 0.7443, 0.5128, 0.9982], ["O", 0.4499, 0.691, 0.682], ["O", 0.0751, 0.0019, 0.6412], ["O", 0.2927, 0.332, 0.6298], ["O", 0.9898, 0.9703, 0.5032], ["Zr", 0.2027, 0.7348, 0.5486], ["O", 0.037, 0.5818, 0.6332], ["Sc", 0.3591, 0.338, 0.5693], ["O", 0.3001, 0.6479, 0.5919], ["O", 0.7538, 0.1894, 0.6632], ["O", 0.5383, 0.2519, 0.9516], ["Sc", 0.6791, 0.116, 0.8078], ["O", 0.8499, 0.7812, 0.7766], ["Zr", 0.9373, 0.5984, 0.5797], ["O", 0.5591, 0.975, 0.6753], ["O", 0.6616, 0.4381, 0.8913], ["O", 0.8054, 0.1727, 0.8825], ["O", 0.577, 0.7209, 0.6062], ["O", 0.2246, 0.5523, 0.9534], ["Zr", 0.7137, 0.0315, 0.8947], ["Sc", 0.5951, 0.7964, 0.6687], ["O", 0.5527, 0.1598, 0.6067], ["O", 0.8236, 0.4632, 0.9545], ["O", 0.371, 0.3866, 0.467], ["O", 0.1001, 0.032, 0.7539], ["O", 0.1945, 0.8049, 0.8778], ["O", 0.2793, 0.0337, 0.6858], ["O", 0.4494, 0.7343, 0.9463], ["O", 0.9487, 0.2481, 0.955], ["Sc", 0.3003, 0.6758, 0.9044], ["O", 0.2165, 0.7722, 0.6755], ["Sc", 0.4572, 0.0599, 0.7207], ["O", 0.6917, 0.6682, 0.6957], ["Sc", 0.917, 0.8917, 0.6531], ["O", 0.6869, 0.297, 0.8022], ["O", 0.6488, 0.9242, 0.8321], ["Sc", 0.9953, 0.8749, 0.7553], ["O", 0.3824, 0.1883, 0.5404], ["O", 0.0301, 0.2634, 0.6507], ["O", 0.3752, 0.9399, 0.5966], ["O", 0.4336, 0.9007, 0.7549], ["O", 0.4357, 0.1639, 0.7827], ["Sc", 0.8303, 0.6434, 0.7357], ["O", 0.7453, 0.7961, 0.5062], ["O", 0.5706, 0.5095, 0.4923], ["O", 0.6372, 0.9575, 0.5704], ["O", 0.4309, 0.4796, 0.9121], ["O", 0.0005, 0.1821, 0.5594], ["Zr", 0.3383, 0.3613, 0.6925], ["O", 0.7418, 0.8666, 0.6395], ["Sc", 0.8823, 0.2478, 0.6105], ["Sc", 0.1206, 0.4082, 0.6261], ["Sc", 0.6682, 0.4419, 0.5476], ["O", 0.9629, 0.4093, 0.5813], ["O", 0.0699, 0.3928, 0.8951], ["Sc", 0.5506, 0.302, 0.7573], ["O", 0.4713, 0.2341, 0.6964], ["O", 0.0586, 0.641, 0.5373], ["Zr", 0.1003, 0.1247, 0.6949], ["O", 0.0524, 0.3201, 0.8068], ["Sc", 0.7763, 0.7902, 0.8348], ["O", 0.1732, 0.798, 0.7658], ["Sc", 0.0894, 0.6367, 0.6908], ["Sc", 0.0016, 0.0048, 0.5673], ["Zr", 0.7236, 0.7912, 0.5712], ["Sc", 0.2023, 0.9056, 0.8194], ["Zr", 0.0123, 0.808, 0.8846], ["O", 0.5029, 0.4284, 0.8264], ["O", 0.1913, 0.3998, 0.5599], ["Sc", 0.0861, 0.3902, 0.7438], ["O", 0.1325, 0.6092, 0.4535], ["Zr", 0.2392, 0.9172, 0.638], ["O", 0.7275, 0.3553, 0.6025], ["Sc", 0.8758, 0.3487, 0.9076], ["Zr", 0.0584, 0.4853, 0.8406], ["Zr", 0.7056, 0.4683, 0.8265], ["Zr", 0.364, 0.5328, 0.8091], ["Sc", 0.4915, 0.819, 0.8155], ["O", 0.5609, 0.1339, 0.8656], ["O", 0.4976, 0.4595, 0.5763], ["O", 0.2371, 0.5367, 0.8649], ["O", 0.1864, 0.4778, 0.6889], ["Zr", 0.6777, 0.0447, 0.6293], ["O", 0.1898, 0.4959, 0.7867], ["O", 0.8746, 0.4427, 0.8475], ["O", 0.3803, 0.9383, 0.8404], ["O", 0.9761, 0.4377, 0.4834], ["O", 0.6684, 0.6582, 0.8521], ["O", 0.0226, 0.9164, 0.8273], ["Sc", 0.8163, 0.1474, 0.7251], ["O", 0.3432, 0.3571, 0.9843], ["O", 0.4714, 0.9698, 0.497], ["O", 0.0368, 0.7579, 0.9498], ["O", 0.3438, 0.2661, 0.8802], ["O", 0.2802, 0.7741, 0.4931], ["O", 0.4212, 0.4413, 0.747], ["O", 0.6261, 0.1248, 0.4639], ["O", 0.1442, 0.8814, 0.5769], ["O", 0.6282, 0.6205, 0.9745], ["O", 0.98, 0.2271, 0.7363], ["O", 0.1294, 0.1275, 0.9892], ["Zr", 0.0565, 0.3271, 0.528], ["O", 0.9021, 0.7869, 0.5898], ["Sc", 0.3307, 0.7734, 0.7304], ["O", 0.6968, 0.5616, 0.7708], ["Sc", 0.5216, 0.3224, 0.891], ["O", 0.8533, 0.0893, 0.7907], ["O", 0.8361, 0.8862, 0.8873], ["O", 0.9784, 0.5362, 0.7324], ["O", 0.209, 0.2575, 0.7207], ["O", 0.429, 0.6716, 0.7735], ["Sc", 0.5631, 0.5955, 0.9021], ["Sc", 0.613, 0.3174, 0.653], ["Sc", 0.5642, 0.5532, 0.7199], ["O", 0.7603, 0.5978, 0.5631], ["O", 0.6852, 0.0222, 0.9571], ["O", 0.1942, 0.0925, 0.8302], ["O", 0.9773, 0.6629, 0.8543], ["O", 0.7441, 0.3133, 0.5065], ["O", 0.6402, 0.1208, 0.7458], ["O", 0.8586, 0.0497, 0.6053], ["Sc", 0.2559, 0.4034, 0.9103], ["O", 0.428, 0.6787, 0.8579], ["O", 0.1635, 0.2404, 0.4854], ["Zr", 0.4528, 0.5977, 0.6185], ["O", 0.6526, 0.3876, 0.7119], ["Zr", 0.3744, 0.1226, 0.8398], ["O", 0.4855, 0.465, 0.6626], ["Zr", 0.0275, 0.1416, 0.7996], ["Zr", 0.4707, 0.0452, 0.5592], ["O", 0.9594, 0.7675, 0.6995], ["O", 0.9108, 0.0064, 0.7037], ["O", 0.8664, 0.8758, 0.9876]]}, "definitions": "The barrier for holes is the channel's valence edge less the insulator's, and that for electrons is the insulator's conduction edge less the channel's. By our own rule, the glass's valence edge passes over one filled level for every 20 anions, which in oxides usually puts it 0.2 to 0.7 eV under the highest, and with nitrogen can put it further. Its conduction edge passes over up to as many empty levels that are spread over fewer than ten atoms.", "run_times": ["r²SCAN and HSE06 on the channel's crystal in our DFT code (8 atoms): 40 s on 16 vCPUs (AMD EPYC).", "melt, quench and vibrations of the glass with PET-MAD, 6 runs (108 atoms): 1,836 to 2,384 s each on 4 vCPUs (AMD EPYC).", "r²SCAN relaxation of the glass in our DFT code, 6 runs (108 atoms): 117 to 609 s each on 16 vCPUs (AMD EPYC, Intel Xeon).", "levels of the glass in our DFT code, once with HSE06 and twice with dielectric-dependent PBE0, 6 runs (108 atoms): 247 to 283 s each on 16 vCPUs (AMD EPYC).", "melt and quench of the insulator on the channel with PET-MAD, 10 runs (220 atoms): 506 to 2,006 s each on 16 vCPUs (AMD EPYC, Intel Xeon).", "r²SCAN relaxation of the stack in our DFT code, 10 runs (220 atoms): 151 to 475 s each on 16 vCPUs (AMD EPYC, Intel Xeon)."]}